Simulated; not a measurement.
{"formula": "Sc2ZrTe4", "space_group": "C2/m", "property": "plasma frequency and Fermi velocity", "method": {"name": "r²SCAN+rVV10", "program": "The DFT code and BoltzTraP2 26.3.1", "known_error": "In our tests on 28 metals, its plasma frequencies missed the measured ones by 13% in the median and were mostly too high, most of all in the magnets Fe and FeSn, at 1.7 and 2.6 times the measured."}, "notes": ["BoltzTraP2 interpolated the bands from 296 irreducible k-points. The sums over the Fermi surface are at 300 K, without spin–orbit coupling. The plasma frequency is Drude's, unscreened. All electrons are taken to have one mean free path λ, which isn't calculated. Correlations that make electrons heavier are left out."], "caution": "Some of these results are doubtful; see the notes after them.", "structure": {"cell": {"a": 15.035, "b": 4.109, "c": 7.269, "beta": 118.51}, "sites": [["Sc", "4i", 0.248, 0, 0.2263], ["Zr", "2a", 0, 0, 0], ["Te", "4i", 0.1177, 0, 0.7788], ["Te", "4i", 0.3733, 0, 0.6983]], "relaxed_in": "r²SCAN+rVV10", "starting_structure": "a calculated one from the Alexandria database"}, "values": {"plasma_frequency_eV": 1.48, "rms_fermi_velocity_1e5_m_per_s": 3.23, "resistivity_times_mean_free_path_1e-16_ohm_m2": 74.6, "lowest_plasma_frequency_eV": 1.41, "highest_plasma_frequency_eV": 1.58, "resistivity_times_mean_free_path_along_best_axis_1e-16_ohm_m2": 67.2, "resistivity_times_mean_free_path_along_worst_axis_1e-16_ohm_m2": 79.8}, "ground_state": {"method": "r²SCAN+rVV10", "program": "dft", "energy_above_hull_meV_per_atom": 30, "magnetic_order": "none"}, "notes_on_the_results": {"notes": ["The plasma frequency is 1.58 eV at 2° from the normal to the bc plane, 1.44 along b and 1.41 at 2° from c, with a root mean square of 1.48. On their own k-mesh, these sums have 0.23 states per eV and atom at the Fermi level.", "The resistivity times λ is 67.2 × 10⁻¹⁶ Ω m² normal to the bc plane, 78.1 along c and 79.8 along b, with a harmonic mean of 74.6.", "In this method it has few carriers, whose number rests on a slight overlap of the bands, so these figures are only rough."]}, "run_times": {"this_property": ["r²SCAN+rVV10 single point with band energies, 3 runs (7 atoms, 240 k-points): from 9 s (bands at 112 k-points) to 20 s (bands at 296 k-points) on 16 vCPUs, summing to 46 s.", "BoltzTraP2, band interpolation and Boltzmann transport, 2 runs (7 atoms, 4 bands): 2 s (112 irreducible k-points) and 3 s (296 irreducible k-points) on 4 vCPUs (AMD EPYC).", "Together these used 13 vCPU-minutes."]}}